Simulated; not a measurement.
{"molecule": "OsF2", "what": "The cross section and rate for the ionisation of osmium difluoride by electrons, with its polarisability, in the gas", "formula": "F2Os", "about": "Each species is calculated as one molecule in vacuum, in its lowest form found. Molecules are chosen to fill series, and some have never been made.", "series": ["The ions of MF2, in the gas", "The ions of OsX2, in the gas", "The ions of OsOₙF2, in the gas", "The ions of OsFₙ, in the gas"], "method": {"structure": "The lowest form found of the neutral, a quintet, from starts that the learned potential OrbMol-v2 proposed. It was relaxed in ωB97X-D3(BJ), in PySCF.", "cross_section": "The binary-encounter-Bethe (BEB) model of Kim and Rudd (Phys. Rev. A 50, 3954), a formula with no fitted constant, on the binding and kinetic energies of Hartree–Fock orbitals from PySCF 2.15.1. Those are in def2-TZVP. The level with the largest share (100%) of the orbital that ωB97X-D3(BJ)'s ion lacks is moved to ωB97M-V's vertical ionisation energy, as is any that lies above that, and the others keep Hartree–Fock's energies, which are often too deep. The rates depend strongly on those levels, so they're rougher than the peak. It's the total over all the ions that a collision gives, but leaves out excitation followed by autoionisation. Orbitals of like energies are listed together. Atoms beyond Ne have that basis uncontracted, and SBKJC core potentials, after Huo and Kim (Chem. Phys. Lett. 319, 576). Ionisation from those cores is left out.", "on_G₀W₀'s_levels": "The same sum, on ωB97X-D3(BJ)'s orbitals in that basis, with their binding energies from PySCF's G₀W₀ (density-fitted, by analytic continuation), and with no level moved. Each estimates a band of the photoelectron spectrum, without spin–orbit coupling, though beyond about 20 eV a real band often breaks up into satellites. Levels that DFT puts deeper than 40 eV only keep DFT's energies, and are marked so. A level's make-up is Löwdin's, in the free atoms' orbitals. Each spin has levels of its own, which only roughly stand for the ion's multiplets.", "dipole_and_polarisability": "ωB97M-V without its VV10 term, in PySCF, with all electrons in x2c-TZVPPall and diffuse functions. The polarisability is the electronic part alone, from the dipole in small static fields."}, "checks_against_measurements": ["On 1 measured peak cross section of a transition metal's compound, BEB on Hartree–Fock's levels is off by 0.30 Å² (2.0%), but that is too few to judge. BEB on G₀W₀'s levels is off by 9.7%.", "The rates, and the cross sections away from the peak, aren't checked.", "On 23 measured first photoelectron bands of transition metals' compounds (mostly closed shells), G₀W₀ is off by a mean of 0.25 eV (2.6%) and at most 0.7 eV, which passes the limit of 5% that was set beforehand. Their deeper levels aren't checked.", "On 16 measured polarisabilities (of hydrides, halides, three metallocenes and OsO4), ωB97M-V is off by a mean of 0.31 Å³ (3.6%), which passes the limit of 6% that was set beforehand, as do its trends. It had no case like this one, so this counts as unchecked."], "vertical_ionisation_energy_eV": {"ωB97M-V": 10.17, "PBE0-D3(BJ)": 10.0, "r²SCAN-D4": 9.9, "B2GP-PLYP-D3(BJ)": 10.08, "CCSD(T)": 9.93}, "Hartree–Fock_orbitals_[binding_eV,kinetic_eV,electrons]": [[10.7, 54.4, 1, "moved to the ionisation energy"], [11.6, 35.5, 1], [12.7, 78.1, 2], [13.5, 55.2, 1], [14.4, 56.0, 1], [16.2, 81.7, 3], [16.5, 86.2, 1], [16.6, 77.1, 2], [17.1, 82.6, 2], [18.5, 69.0, 2], [18.7, 77.9, 1], [19.3, 75.1, 1], [41.1, 106.3, 3], [41.8, 103.8, 1], [60.6, 57.3, 3], [67.2, 55.9, 3], [106.5, 43.1, 1], [111.3, 42.1, 1], [714.2, 1013.4, 4]], "BEB_cross_section_Å²": {"12 eV": 0.103, "15 eV": 0.517, "20 eV": 1.65, "30 eV": 3.76, "50 eV": 5.73, "70 eV": 6.45, "100 eV": 6.71, "200 eV": 5.94, "500 eV": 3.83, "1000 eV": 2.42}, "its_peak": {"eV": 100, "Å²": 6.71}, "BEB_rate_coefficient_for_Maxwellian_electrons_m³_per_s": {"kT = 2 eV": {"value": 8e-17, "with_the_methods'_highest_and_lowest_ionisation_energies": [8e-17, 8.7e-17]}, "kT = 3 eV": {"value": 7.8e-16, "with_the_methods'_highest_and_lowest_ionisation_energies": [7.8e-16, 8.2e-16]}, "kT = 5 eV": {"value": 6e-15, "with_the_methods'_highest_and_lowest_ionisation_energies": [6e-15, 6.2e-15]}, "kT = 10 eV": {"value": 3.7e-14, "with_the_methods'_highest_and_lowest_ionisation_energies": [3.7e-14, 3.7e-14]}}, "on_G₀W₀'s_levels": {"G₀W₀_levels_[binding_eV,kinetic_eV,electrons,make-up]": [[9.3, 52.9, 1, "100% Os 5d"], [10.5, 78.2, 2, "66% Os 5d, 33% F 2p"], [10.9, 34.2, 1, "54% Os 6s, 40% Os 5d"], [11.4, 54.0, 1, "100% Os 5d"], [12.3, 54.9, 1, "100% Os 5d"], [14.2, 81.3, 2, "99% F 2p"], [14.8, 74.9, 2, "85% F 2p"], [14.9, 85.9, 4, "99% F 2p"], [16.0, 69.3, 2, "66% F 2p, 33% Os 5d"], [16.8, 78.2, 1, "79% F 2p"], [17.3, 77.2, 1, "74% F 2p"], [35.7, 107.7, 3, "95% F 2s"], [36.3, 104.7, 1, "87% F 2s"], [56.0, 57.2, 3, "99% Os 5p", "DFT's"], [58.8, 56.5, 3, "99% Os 5p", "DFT's"], [97.0, 43.7, 1, "100% Os 5s", "DFT's"], [99.1, 43.3, 1, "100% Os 5s", "DFT's"], [673.1, 1012.9, 4, "100% F 1s", "DFT's"]], "BEB_cross_section_Å²": {"10 eV": 0.0391, "12 eV": 0.324, "15 eV": 1.05, "20 eV": 2.76, "30 eV": 5.19, "50 eV": 7.34, "70 eV": 8.06, "100 eV": 8.22, "200 eV": 7.1, "500 eV": 4.5, "1000 eV": 2.82}, "its_peak": {"eV": 92, "Å²": 8.24}, "BEB_rate_coefficient_for_Maxwellian_electrons_m³_per_s": {"kT = 2 eV": 1.8e-16, "kT = 3 eV": 1.5e-15, "kT = 5 eV": 9.9e-15, "kT = 10 eV": 5.3e-14}, "agreement": "Its first level, at 9.29 eV, is 8% below ωB97M-V's vertical ionisation energy without its spin–orbit shift. Its peak is 23% above that on Hartree–Fock's levels, and its rate at kT = 3 eV is 94% above theirs."}, "in_ωB97M-V": {"dipole_moment_D": 0.01, "mean_polarisability_Å³": 5.32}, "atoms_in_ωB97X-D3(BJ)_Å": "Os 0.000 0.000 0.000; F -1.084 -1.501 -0.353; F 1.090 1.497 0.352", "run_times": ["ωB97X-D3(BJ) relaxations of a neutral species, with its vibrations, and its single points in four functionals and with spin–orbit coupling, and its ions at that structure, its Hartree–Fock orbitals and its dipole in small fields, in PySCF (3 atoms): 400 s on 4 vCPUs (AMD EPYC).", "ωB97X-D3(BJ) single points of a neutral and its cation, with the neutral's Hartree–Fock orbitals and G0W0 levels, in PySCF (3 atoms): 23 s on 4 vCPUs (AMD EPYC)."]}